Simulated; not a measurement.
{"formula": "Eu2Re6S11", "space_group": "R-3c", "property": "band gap", "method": {"name": "HSE06, without phonons or spin–orbit coupling, but for the values that name the coupling", "program": "our DFT code", "known_error": "In our tests on three rock-salt chalcogenides of divalent europium, HSE06's gap was 1 to 1.5 eV narrower than the measured one, and we have no test on its other compounds."}, "notes": ["The least direct gap is taken within one spin.", "With divalent europium this gap depends on the code: VASP's is usually about 0.3 eV narrower than our DFT code's.", "HSE06's band edges were sought on its k-mesh, at points where the ground state's bands lie at or near their edges, and where its own levels pointed to a narrower gap. So a place that symmetry doesn't fix is usually taken from those bands, and is only rough.", "That is with the moments along c, and is only an estimate, since a magnet's band edges may be other states in the two methods.", "Coordinates of k are in the reciprocal axes of the conventional cell.", "The remaining notes are on the crystal's structure and ground state.", "r²SCAN can make the volume of a compound of divalent Eu 5% too small.", "r²SCAN puts europium's filled 4f states too high, so the real gap may be much wider than r²SCAN's.", "r²SCAN can choose the wrong magnetic order, or give one to a crystal that really has none."], "caution": "The crystal's structure or ground state is in some doubt; see the notes after the results.", "values": {"band_gap_eV": 2.03, "gap_type": "indirect", "valence_top_at": "Γ", "conduction_bottom_at": "near k = (0.47, 0, 0.28)", "least_direct_gap_eV": 2.18, "least_direct_gap_at": "Γ", "band_gap_with_spin_orbit_eV": 1.76}, "structure": {"cell": {"a": 9.068, "c": 31.553}, "sites": [["Eu", "12c", 0, 0, 0.1899], ["Re", "36f", 0.0288, 0.178, 0.4658], ["S", "12c", 0, 0, 0.0927], ["S", "18e", 0.7485, 0, 0.25], ["S", "36f", 0.0024, 0.3891, 0.1968]], "relaxed_in": "r²SCAN", "starting_structure": "a measured one from the Crystallography Open Database"}, "ground_state": {"method": "r²SCAN", "program": "our DFT code", "energy_above_hull_meV_per_atom": 0, "band_gap_eV": 0.75, "band_gap_with_spin_orbit_eV": 0.48, "magnetic_order": "ferromagnetic", "kind_of_order_is_decided_in_this_method": false}, "notes_on_the_results": {"notes": ["Both edges belong to the majority spin.", "The gap with spin–orbit coupling is HSE06's, less the 0.27 eV that the coupling takes from the gap in r²SCAN on this structure.", "The remaining notes are on the crystal's structure and ground state.", "The magnetic order is undecided, since the lowest states are too close to rank with confidence.", "The ground state's band edges weren't searched for again with spin–orbit coupling, so its gap with that may be too wide."]}, "run_times": {"this_property": ["Our DFT code, HSE06 single point with band energies (38 atoms, 16 k-points, bands at 4 k-points, spin-polarised): 2.3 min on 32 vCPUs (AMD EPYC)."]}}